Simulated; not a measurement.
{"formula": "BaPtIrO6", "space_group": "P312", "property": "phonon spectrum", "method": {"name": "harmonic phonons by finite displacements in r²SCAN", "program": "The DFT code for the forces and phonopy 4.13 for the interpolation, with our own scripts for the force constants and sums", "known_error": "In our tests of r²SCAN on magnetic insulators, mostly with a U, the highest optical frequency at Γ, without any longitudinal shift, was typically 1% from the measured one and at worst 35% (17 crystals), and the entropy, which lacks the spins' part, up to 22% too low (4)."}, "notes": ["The force constants are from frozen waves at 4 distinct wavevectors, on a superlattice that is at least 10 Å across.", "The LO–TO splitting is from Born charges and ε∞ found by perturbation theory with PBEsol+U, on the crystal as relaxed in PBEsol+U, with a U of 2.5 eV on Ir, so the longitudinal modes and the highest frequency are less sure than the rest.", "The sums over the modes are given whether or not the crystal survives to each temperature, and leave out anharmonicity, thermal expansion and the spins' part.", "An instability between the calculated wavevectors could be missed, as could a weak one to a uniform strain.", "The Debye temperature is that of a Debye spectrum with the same mean frequency, and can lie far from the usual one, which rests on the sound waves.", "The dispersion's lines are in the reciprocal axes of the conventional cell, and run from Γ up to the wave that doubles the primitive cell. A point with * is interpolated, which is least sure for the lowest branches, and can make a real mode imaginary. At ζ = 0 the longitudinal modes have their shift for that direction.", "The values leave out spin–orbit coupling.", "The remaining notes are on the crystal's structure and ground state.", "The magnetic orders were compared without spin–orbit coupling, which is strong on Ir, and can change which is lowest.", "r²SCAN can choose the wrong magnetic order, or give one to a crystal that really has none."], "caution": "The crystal's structure or ground state is in some doubt; see the notes after the results.", "structure": {"cell": {"a": 5.268, "c": 5.739}, "sites": [["Ba", "1a", 0, 0, 0], ["Pt", "1d", "1/3", "2/3", 0.5], ["Ir", "1f", "2/3", "1/3", 0.5], ["O", "6l", 0.377, 0.0083, 0.6852]], "relaxed_in": "r²SCAN", "starting_structure": "a calculated one from the Alexandria database"}, "values": {"has_imaginary_modes": false, "highest_frequency_cm-1": 682, "optical_frequencies_at_gamma_cm-1": [87, 87, 103, 164, 228, 228, 228, 262, 262, 302, 302, 326, 519, 519, 520, 556, 556, 557, 563, 563, 585, 591, 591, 682], "frequencies_at_zone_boundary_cm-1": {"L": [38, 60, 79, 92, 100, 108, 161, 178, 212, 223, 230, 271, 289, 323, 333, 501, 520, 528, 552, 559, 575, 580, 581, 589, 614, 619, 662], "A": [46, 46, 75, 75, 75, 144, 165, 223, 223, 234, 260, 260, 307, 307, 320, 520, 522, 522, 560, 560, 565, 565, 580, 580, 583, 637, 669], "M": [49, 55, 86, 87, 98, 105, 161, 175, 211, 230, 236, 263, 294, 320, 333, 502, 523, 526, 540, 568, 569, 575, 583, 591, 597, 643, 663]}, "dispersion_cm-1": {"(ζ, 0, 0)": {"ζ = 0": [0, 0, 0, 87, 92, 103, 164, 228, 228, 229, 262, 262, 302, 303, 326, 519, 520, 540, 556, 557, 559, 563, 563, 585, 591, 619, 682], "ζ = 1/4*": [18, 47, 79, 81, 102, 102, 143, 211, 215, 237, 245, 263, 300, 312, 329, 508, 524, 534, 545, 560, 565, 570, 577, 591, 591, 629, 675], "ζ = 1/2": [49, 55, 86, 87, 98, 105, 161, 175, 211, 230, 236, 263, 294, 320, 333, 502, 523, 526, 540, 568, 569, 575, 583, 591, 597, 643, 663]}, "(ζ, ζ, 0)": {"ζ = 0": [0, 0, 0, 87, 92, 103, 164, 228, 228, 229, 262, 262, 302, 303, 326, 519, 520, 540, 556, 557, 559, 563, 563, 585, 591, 619, 682], "ζ = 1/3*": [63, 69, 86, 92, 101, 104, 162, 166, 190, 225, 249, 272, 295, 307, 339, 493, 515, 537, 544, 567, 569, 575, 576, 592, 618, 635, 662], "ζ = 1/2": [49, 55, 86, 87, 98, 105, 161, 175, 211, 230, 236, 263, 294, 320, 333, 502, 523, 526, 540, 568, 569, 575, 583, 591, 597, 643, 663]}, "(0, 0, ζ)": {"ζ = 0": [0, 0, 0, 87, 87, 134, 164, 228, 228, 230, 262, 262, 302, 302, 326, 519, 519, 520, 556, 556, 563, 563, 585, 591, 591, 600, 682], "ζ = 1/4*": [29, 30, 54, 82, 83, 139, 164, 225, 226, 232, 260, 261, 304, 305, 323, 520, 520, 521, 557, 559, 562, 565, 584, 586, 586, 616, 678], "ζ = 1/2": [46, 46, 75, 75, 75, 144, 165, 223, 223, 234, 260, 260, 307, 307, 320, 520, 522, 522, 560, 560, 565, 565, 580, 580, 583, 637, 669]}}, "density_of_states": {"bin_width_cm-1": 40, "percent_of_modes": [1, 10, 10, 5, 3, 10, 6, 7, 4, 0, 0, 0, 6, 10, 19, 6, 4, 0]}, "mean_frequency_cm-1": 355, "mean_frequency_by_element_cm-1": {"Ba": 91, "Pt": 190, "Ir": 198, "O": 453}, "debye_temperature_of_the_mean_frequency_K": 681, "widest_gap_cm-1": 152, "branch_groups": [{"branches": 12, "range_cm-1": [0, 281], "kinetic_energy_percent": {"O": 33, "Ba": 25, "Pt": 22, "Ir": 21}}, {"branches": 3, "range_cm-1": [289, 341], "kinetic_energy_percent": {"O": 90}}, {"branches": 11, "range_cm-1": [493, 643], "kinetic_energy_percent": {"O": 94}}, {"branches": 1, "range_cm-1": [661, 682], "kinetic_energy_percent": {"O": 100}}], "zero_point_energy_meV_per_atom": 66.0, "vibrational_free_energy_meV_per_atom": {"50 K": 66, "100 K": 63, "200 K": 52, "298 K": 33, "600 K": -60, "1000 K": -238}, "vibrational_entropy_J_per_K_mol_atoms": {"50 K": 2.6, "100 K": 6.9, "200 K": 14.8, "298 K": 21.6, "600 K": 36.5, "1000 K": 48.7}, "isochoric_heat_capacity_J_per_K_mol_atoms": {"50 K": 4.2, "100 K": 8.5, "200 K": 15.0, "298 K": 18.9, "600 K": 23.1, "1000 K": 24.2}, "isochoric_specific_heat_at_298_K_J_per_g_K": 0.274, "mean_on_site_force_constant_N_per_m": {"Ba": 77, "Pt": 641, "Ir": 706, "O": 220}, "rms_displacement_along_one_axis_at_298_K_Å": {"Ba": 0.097, "Pt": 0.074, "Ir": 0.075, "O": 0.101}, "rms_displacement_along_one_axis_at_0_K_Å": {"Ba": 0.039, "Pt": 0.028, "Ir": 0.028, "O": 0.057}, "rms_displacement_by_axis_at_298_K_Å": {"Ba": {"c": 0.082, "perpendicular to c": 0.104}, "Pt": {"c": 0.09, "perpendicular to c": 0.065}, "Ir": {"c": 0.091, "perpendicular to c": 0.065}, "O": {"c": 0.115, "perpendicular to c": 0.094}}}, "ground_state": {"method": "r²SCAN", "program": "dft", "energy_above_hull_meV_per_atom": 17, "magnetic_order": "antiferromagnetic"}, "notes_on_the_results": {"notes": ["The optical frequencies at Γ are without the shift of the longitudinal modes, which takes none above the highest.", "The zone's boundary is listed only where a wave doubles the cell. The softest mode there has 32% of its kinetic energy on Ba, 26% on Pt, 25% on Ir and 18% on O, and moves the atoms mostly perpendicular to c.", "The forces are those of its calculated antiferromagnetic order at 0 K.", "The remaining notes are on the crystal's structure and ground state.", "Without a U, the gap in r²SCAN of a compound with moments on an open d shell can be several times too narrow."]}, "run_times": {"this_property": ["r²SCAN single point, 47 runs (spin-polarised): from 18 s (18 atoms, 256 k-points) to 1.9 min (36 atoms, 128 k-points) on 16 vCPUs (AMD EPYC), summing to 42 min.", "PBEsol+U single point, 12 runs (18 atoms, spin-polarised): from 8 s (32 k-points, light settings) to 26 s (192 k-points) on 4 vCPUs (AMD EPYC), summing to 3.1 min.", "PBEsol+U search for the lowest filling of the orbitals, 2 runs (18 atoms, 12 k-points, spin-polarised, light settings): 6 s each on 4 vCPUs (AMD EPYC).", "PBEsol+U relaxation (18 atoms, 75 k-points, spin-polarised, 5 steps): 14 s on 16 vCPUs (AMD EPYC).", "PBEsol+U single point with band energies, 3 runs (18 atoms, 196 k-points, spin-polarised): from 7 s (bands at 12 k-points) to 20 s (bands at 70 k-points) on 16 vCPUs (AMD EPYC), summing to 43 s.", "PBEsol+U DFPT permittivity and Born charges with their ground state (18 atoms, 196 k-points, further k-points of its own for the field's response, spin-polarised): 66 s on 16 vCPUs (AMD EPYC).", "phonopy, phonon spectrum and thermal properties from given force constants (9 atoms): 3 s on 4 vCPUs (AMD EPYC).", "phonopy, phonon density of states from given force constants (9 atoms): 2 s on 4 vCPUs (AMD EPYC).", "phonopy, phonon dispersion from given force constants (9 atoms): 2 s on 4 vCPUs (AMD EPYC).", "Together these used 12 vCPU-hours."]}}